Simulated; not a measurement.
{"formula": "TlNiAtO6", "space_group": "P312", "property": "magnetic ground state among collinear orders", "method": {"name": "r²SCAN+U (U = 2.4 eV on Ni)", "program": "dft", "known_error": "On oxides and halides with a U in our tests, it told rightly whether a magnet has a net moment or is an antiferromagnet in 158 of 184, missed measured ordered moments by 0.3 μB on average, and gave an order to 10 of 11 that really have none."}, "notes": ["The moments are spins alone, and a site's is that within a sphere whose radius is about 0.4 of its atom's shortest bond.", "The values with spin–orbit coupling rest on a further run, with no atom moved and the spins started along c. All the others leave it out.", "The polarisation is averaged over about 0.1 eV.", "Moments that are too large can reverse the polarisation's sign, as they do in iron.", "Nearly all the compounds of At from which the hull is built are copies of like elements' compounds, so a missing competing phase is likelier than usual.", "Spin–orbit coupling, left out unless a result names it, is strong in At. In our r²SCAN tests it raised four astatides' formation energies by 0.2 eV per At atom, lowered KAtF₄'s by as much, and narrowed the astatides' gaps by up to 0.9 eV."], "caution": "Some of these results are doubtful; see the notes after them.", "values": {"magnetic_order": "ferromagnetic", "kind_of_order_is_decided_in_this_method": false, "net_moment_μB_per_formula_unit": 1.96, "magnetisation_T": 0.2, "site_moments_μB": {"Ni": 1.66, "O": 0.04}, "spin_polarisation_at_fermi_level_percent": 86, "with_spin_orbit": {"sizes_of_spin_moments_μB": {"Ni": 1.67}, "net_spin_moment_μB_per_formula_unit": 1.98}, "without_it_on_the_same_k_points": {"sizes_of_spin_moments_μB": {"Ni": 1.67}, "net_spin_moment_μB_per_formula_unit": 1.99}, "list_of_orders": [{"order": "spins opposed in all of the Ni–Ni pairs at 4.78 Å and none at 5.27 Å", "energy_meV_per_magnetic_atom": -1.7}, {"order": "spins opposed in none of the Ni–Ni pairs at 4.78 Å and 2/3 at 5.27 Å", "energy_meV_per_magnetic_atom": -0.9}, {"order": "spins opposed in half of the Ni–Ni pairs at 4.78 Å and 2/3 at 5.27 Å", "energy_meV_per_magnetic_atom": -0.4}, {"order": "parallel spins", "energy_meV_per_magnetic_atom": 0}]}, "structure": {"cell": {"a": 5.27, "c": 4.775}, "sites": [["Tl", "1a", 0, 0, 0], ["Ni", "1d", "1/3", "2/3", 0.5], ["At", "1f", "2/3", "1/3", 0.5], ["O", "6l", 0.36, 0.003, 0.7309]], "relaxed_in": "r²SCAN+U (U = 2.4 eV on Ni)", "starting_structure": "a guess, made by putting other elements into another crystal's structure, with its cell estimated from like compounds, by learned potentials and a fit to DFT's volumes"}, "ground_state": {"method": "r²SCAN+U", "program": "dft", "energy_above_hull_meV_per_atom": 90}, "notes_on_the_results": {"notes": ["By their coarse meshes of k-points, the list's energies can be several meV off.", "The magnetic order is undecided, since the lowest states are too close to rank with confidence. One of them has opposed spins and no net moment, and the values are for another.", "This is the lowest state found from six collinear starts. The list's distances and energies, per Ni, are from rougher runs with fewer k-points, on the structure relaxed from parallel spins. With the full k-points, and relaxed only where that promised a gain, the best other state lies 0.9 meV per Ni higher. The list leaves out further states, from +0.1 up.", "The electrons with a U may settle in several states, and this is the lowest that a search found in this cell.", "The crystal comes out as a metal with its U, which suits insulators: a U favours moments, and an order of charges or orbitals that would open a gap can be missed."]}}